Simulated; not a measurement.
{"formula": "CaLaNi8B2", "space_group": "P6/mmm", "property": "optical response and colour of a metal", "method": {"name": "r²SCAN", "program": "dft", "known_error": "In our tests on 21 metals, its reflectance near 633 nm missed the measured one by 4 percentage points in the median, but by 19 to 28 in copper, TiN and AuAl₂, and in an earlier test by 38 in VN."}, "notes": ["The spectrum is that of independent particles, without local fields or spin–orbit coupling. The free electrons' damping isn't calculated, but taken as 0.1 eV. The transitions between bands are smeared by 0.1 eV, and their lifetimes, which would smooth peaks and dips, are left out.", "A reflectance is a flat surface's at normal incidence, and the colour is that of its mirror reflection in daylight. They and ε are means over polarisations. The film is free-standing and has that mean ε, and the sunlight is AM1.5G. The sphere is far smaller than the wavelength, and a value for a range is a mean over photon energy.", "r²SCAN misplaces the f levels of La, so the transitions from or to them are unreliable.", "The lowest plasmon is taken as the first energy at which ε₁ rises through zero with an ε₂ under 2, or under 5 if that zero is sharp. The strongest peak of energy loss can lie far higher. Over 8 eV ε₁ often grazes zero, so the plasmon can be many eV wide, and another zero could have counted. Its energy hasn't been tested against measurement."], "structure": {"cell": {"a": 5.019, "c": 6.85}, "sites": [["Ca", "1a", 0, 0, 0], ["La", "1b", 0, 0, 0.5], ["Ni", "2d", "1/3", "2/3", 0.5], ["Ni", "6i", 0.5, 0, 0.2025], ["B", "2c", "1/3", "2/3", 0]], "relaxed_in": "r²SCAN", "starting_structure": "a calculated one, made by putting other elements into a structure from the Materials Project or the Crystallography Open Database and relaxing it with the learned potential PET-OMat"}, "values": {"unscreened_plasma_energy_of_free_electrons_eV": 2.97, "least_unscreened_plasma_energy_over_polarisations_eV": 2.13, "polarisation_of_plasmon_and_onset": "along c", "lowest_plasmon_eV": 9.26, "interband_onset_eV": null, "reflectance_percent": {"450 nm": 53, "550 nm": 62, "633 nm": 59, "650 nm": 58}, "permittivity_at_633_nm": {"ε1": -2.4, "ε2": 25}, "interband_ε2": {"0.5 eV": 67, "0.75 eV": 52, "1 eV": 54, "1.25 eV": 38, "1.5 eV": 25, "2 eV": 25, "3 eV": 11, "5 eV": 7.6}, "plasmonic_quality_−ε1/ε2_at_633_nm": 0.1, "colour_CIELAB": {"L*": 82, "a*": -4, "b*": 6, "C*": 7}, "sunlight_absorbed_by_an_opaque_piece_percent": 39, "daylight_through_a_10_nm_film_percent": 21, "width_of_hyperbolic_range_eV": 0.0, "absorption_of_a_small_sphere_in_water_um2_per_um3": {"400 to 700 nm": 17, "700 to 1350 nm": 4.5}, "mean_interband_ε2_from_800_to_2500_nm": 46}, "ground_state": {"method": "r²SCAN", "program": "dft", "energy_above_hull_meV_per_atom": 0, "magnetic_order": "none"}, "notes_on_the_results": {"notes": ["The free electrons' plasma energy is 2.97 eV (2.1 across c and 4.2 along c). The plasmon is given for light polarised along c, where the crystal conducts best. That polarisation's ε₁ first rises through zero at 1.57 eV, but with an ε₂ of 26 that is too damped to count as a plasmon. The lowest zero that is sharp, or has little loss, is the plasmon at 9.26 eV.", "Up to 8 eV, the mean ε₂ of the transitions between bands has a local peak of 9.6 at 4.5 eV. For light polarised along c, the ε₂ of the transitions between bands is already over 1 at 0.3 eV, the lowest energy that is looked at, so no onset is given. A clear window, in which it stays under 1 just above the plasmon, is looked for only where the plasmon lies under 5 eV.", "At 633 nm, by axis, ε is 1.6 + 24i across c and −10 + 26i along c. Depending on the polarisation, it reflects 56% across c and 66% along c, a contrast of 10 points.", "The absorption of a small sphere of it in water has no strong, clear peak between 0.5 and 5 eV, but rises to 68 μm² per μm³ by 5 eV. The sphere's plasmon needs ε₁ near −3.5 and a small ε₂.", "From 0.3 eV, the lowest energy that is looked at, to 1.06 eV, ε₁ is negative for one polarisation and positive for another, and that is the widest of several such stretches. But to count as hyperbolic it has to be larger in size than ε₂ in both, and no such range is 0.05 eV wide. Within that stretch it comes nearest at 0.49 eV, where ε is 52 + 66i across c and −72 + 92i along c."]}, "run_times": {"this_property": ["r²SCAN single point with independent-particle optics (12 atoms, 567 k-points, 192 bands, k·p interpolation between the k-points): 2.7 min on 4 vCPUs (AMD EPYC)."]}}